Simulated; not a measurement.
{"formula": "Ni2CrSe6", "space_group": "C2/m", "property": "magnetic moments under pressure", "method": {"name": "r²SCAN+rVV10, from cells of slightly less and more volume with the shape and atoms relaxed, at 0 K", "program": "dft", "known_error": "In our tests of r²SCAN on three strongly magnetic metals, the net moment's fall with pressure was within 12% of the measured one in two of them, but three times too small in YFe₂, and in 29 crystals whose d ln m/d ln V was 1 or more, another meta-GGA found no magnetic order in half, and typically differed by a factor of two in the rest."}, "notes": ["Its molecules, chains or layers are only weakly bound to one another, so the modulus, and any slope per GPa, is rough.", "The remaining notes are on the crystal's structure and ground state.", "Without a U, r²SCAN+rVV10 can turn an insulating sulfide or selenide with moments into a metal, as r²SCAN did GaV₄S₈ in our tests, though most such metals had no gap in HSE06 either.", "r²SCAN+rVV10 can give a metal moments that are too large, or that the real one lacks, and can choose the wrong order."], "caution": "The crystal's structure or ground state is in some doubt; see the notes after the results.", "values": {"log_moment_slope_with_log_volume": 0.44, "hydrostatic_bulk_modulus_GPa": 41.3}, "structure": {"cell": {"a": 11.402, "b": 3.51, "c": 11.39, "beta": 128.36}, "sites": [["Ni", "4i", 0.3325, 0, 0.6661], ["Cr", "2a", 0, 0, 0], ["Se", "4i", 0.1014, 0, 0.4212], ["Se", "4i", 0.2464, 0, 0.2555], ["Se", "4i", 0.4233, 0, 0.0955]], "relaxed_in": "r²SCAN+rVV10", "starting_structure": "a calculated one from the Alexandria database"}, "ground_state": {"method": "r²SCAN+rVV10", "program": "dft", "energy_above_hull_meV_per_atom": 39, "magnetic_order": "ferromagnetic", "kind_of_order_is_decided_in_this_method": false}, "notes_on_the_results": {"notes": ["With 2% less and more volume (steps of 0.02 in ln V), and the shape and atoms relaxed, in the same magnetic order, the pressure changes by +0.90 and −0.75 GPa, which is a bulk modulus of 41.3 GPa. Each 1% of volume changes a by 0.74%, b by 0.10% and c by 0.34%, and the angles too.", "The integral of the spin density's size, which is 0.43 μB per atom, changes by −0.94% when squeezed and by +0.81% when stretched, so d ln m/d ln V is 0.44. The net moment changes by +0.012 and −0.010 μB per formula unit.", "The remaining notes are on the crystal's structure and ground state.", "The magnetic order is undecided, since the lowest states are too close to rank with confidence."]}, "run_times": {"this_property": ["r²SCAN+rVV10 relaxation in a fixed cell, 9 runs (9 atoms, 525 k-points, spin-polarised): from 26 s to 2.0 min (both of those: 3 steps) on 16 vCPUs, summing to 7.3 min."]}}